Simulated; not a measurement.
{"fragment": "Hf(CH3O)(MeCp)2(CH3)(NH2)", "formula": "HfC14H22NO", "abbreviations": {"MeCp": "methylcyclopentadienyl, C6H7"}, "face": "HfN(100)", "about": "Part of a network of reactions for the thermal atomic layer deposition of HfN on itself. The slab was cut from the crystal at rev-vdW-DF2's lattice (a = 4.529 Å), and is 6.9 Å thick, with its lowest 50% of atoms held and Hf and N outermost. In rev-vdW-DF2 it had the lowest surface energy of 6 endings with the film's own formula, of 6 low-index faces that aren't polar, each in its smallest cell. In rev-vdW-DF2's tests of this slab with Cl, CO and an adatom, a finer k-mesh than the energies' moved an energy of adsorption by up to 0.02 eV (1.1%), a wider cell (where the site was the same) by 0.01 eV (0.6%), and more held layers by 0.07 eV (3.0%), where the percentages are of those energies' mean size. Its low work function can bring the program's warning of density in the vacuum, but 7.5 Å more vacuum moved the energies of NH₃, NH₂ and Br by at most 0.001 eV (0.1% of their binding). Vibrations are taken on a rigid slab, so by the reduced mass the stretch of a bond to one of its N, other than H's, can be a quarter or more too low.", "method": "Plane-wave PAW DFT. rev-vdW-DF2 made the structures and vibrations, from starts that learned potentials proposed, and r²SCAN+rVV10, optB88-vdW and RPBE are single points on those structures. optB88-vdW is close kin to rev-vdW-DF2, so their agreement shows little, and RPBE has no dispersion, so it binds large fragments too weakly. A star marks what is adsorbed. Each fragment is alone in its cell on a clean face, where a film that grows is crowded and rough. Energies are electronic, with no zero-point energy unless they say so. The slab is Hf60N60, with its lowest 60 atoms held, in a cell of 1.54 nm² by 27.5 Å, with a dipole correction. Its k-mesh is 2×2 shifted for structures and 3×3 shifted for energies, which are extrapolated from a Gaussian smearing of 0.2 eV. Each energy had a search for lower electronic states. rev-vdW-DF2's also tested for a magnet, and the other methods have spin only where it found one. Free molecules and solids were relaxed in rev-vdW-DF2 too, in cells and meshes of their own, and each method has one cutoff for them and the slab. Atoms count as bonded within 1.22 times the sum of their covalent radii plus 0.1 Å, and hollows of different stacking aren't told apart. Wavenumbers are with the slab held still, so by the reduced mass the stretch of a bond to one of its atoms is too low, by up to about half where that atom is much the lighter.", "search": "The learned potential PET-MAD relaxed 112 starts, which were made by docking it at random sites. It then tried 96 changes to the lowest. Another learned potential relaxed 144 more starts. DFT relaxed 4 of the proposed structures.", "known_errors": ["Against 9 binding energies of H, O and small molecules on Ru, Rh and Ir, derived from measurements, the mean absolute error was 0.33 eV (29% of the mean size) in rev-vdW-DF2, 0.49 (43%) in r²SCAN+rVV10, 0.33 (29%) in optB88-vdW and 0.29 (25%) in RPBE. In rev-vdW-DF2, all of them were too strong. RPBE's error is mostly that of NH₃ and two alkanes, which it binds too weakly or not at all. In rev-vdW-DF2, 7 differences between them of over 0.2 eV (0.61 on average) were 25% off, and 100% had the right sign. So rev-vdW-DF2 missed our pass mark (0.2 eV and 25%, with differences under 50% off and 85% right in sign). Trends between faces are barely tested. No measured case had a halogen, a precursor or a large ligand, or was on Mo or a compound.", "In all 26 whole reactions that were checked against tabulated enthalpies (of metal halides, carbonyls and RuO₄), all four methods put the way from the gaseous precursor to the film too far uphill, by a mean 1.6 to 1.9 eV a molecule (47% to 57% of the mean size). Their spread doesn't show this error, and how it's shared among the steps is unknown.", "A random 75 early fragments were searched again, about three times as hard and from another seed. In rev-vdW-DF2 that found a state over 0.1 eV lower (3% of a mean formation energy) in 6 of them, by at most 0.8 eV. The larger ones among them had had about 50 to 65 starts on PET-MAD, where later ones have 112."], "first_starts_that_became_something_else_on_PET-MAD": {"Hf(CH3O)(MeCp)(CH3)(NH2)* + (MeCp)*": 37, "Hf(MeCp)2(CH3)(NH2)* + CH3O*": 21, "Hf(CH3O)(MeCp)2(NH2)* + CH3*": 15, "Hf(CH3O)(MeCp)2(CH3)* + NH2*": 7, "others": 2}, "formation_energy_eV": {"reaction": "Hf(solid) + 14 CH4(g) + H2O(g) + NH3(g) → Hf(CH3O)(MeCp)2(CH3)(NH2)* + 19.5 H2(g)", "r²SCAN+rVV10": 9.13, "optB88-vdW": 7.68, "RPBE": 13.42, "signs": "agree"}, "in_rev-vdW-DF2": {"bonded": "C to 1 Hf (×2); H to 1 Hf (×3); O to 1 Hf; N to 1 Hf", "bonds_to_the_slab_Å": {"C2–Hf(s)": [2.73], "H3–Hf(s)": [2.33], "H5–Hf(s)": [2.33], "C15–Hf(s)": [2.63], "H16–Hf(s)": [2.12], "O36–Hf(s)": [2.29], "N37–Hf(s)": [2.35]}, "own_bonds_Å": {"Hf1–C2": 2.31, "C6–C10": 1.5, "C10–C11": 1.43, "C11–C13": 1.39, "Hf1–C15": 2.52, "C13–C15": 1.44, "Hf1–H16": 2.18, "C10–C17": 1.4, "C15–C17": 1.45, "Hf1–C23": 2.58, "C19–C23": 1.5, "Hf1–C24": 2.53, "C23–C24": 1.42, "Hf1–C26": 2.47, "C24–C26": 1.42, "Hf1–C28": 2.44, "C26–C28": 1.42, "Hf1–C30": 2.5, "C23–C30": 1.42, "C28–C30": 1.43, "Hf1–O36": 2.13, "C32–O36": 1.43, "Hf1–N37": 2.2}, "bader_charge_e": -0.98, "bader_charges_e": {"Hf1": 2.25, "C2": -0.52, "C6": 0.02, "C10": -0.05, "C11": -0.08, "C13": -0.09, "C15": -0.35, "C17": -0.12, "C19": 0.04, "C23": -0.1, "C24": -0.15, "C26": -0.17, "C28": -0.19, "C30": -0.17, "C32": 0.48, "O36": -1.2, "N37": -1.28}, "work_function_eV": {"clean": 2.87, "with_it": 2.56}, "d_band_centre_of_the_bonded_atoms_when_clean_eV": 1.44, "largest_move_of_a_slab_atom_Å": 0.14, "wavenumbers_cm-1": "33 41 45 52 60 62 79 80 84 95 122 131 132 148 163 172 192 206 230 232 249 265 278 292 301 307 326 331 336 339 354 395 426 447 474 509 576 596 603 611 619 630 668 686 732 734 767 782 792 814 831 838 846 868 883 926 940 964 971 986 989 1017 1019 1027 1041 1051 1062 1103 1115 1142 1185 1196 1223 1238 1246 1299 1348 1361 1363 1365 1379 1396 1402 1406 1420 1425 1426 1437 1439 1444 1452 1470 1486 1491 1505 2783 2813 2822 2862 2909 2943 2944 2952 2986 2993 2996 3013 3024 3090 3114 3116 3119 3120 3131 3143 3300 3375", "poses_and_their_eV_above_it_on_the_structures_mesh": [["C to 1 Hf (×2); H to 1 Hf (×3); O to 1 Hf; N to 1 Hf", 0.0], ["C to 1 Hf (×2); H to 1 Hf (×2); O to 1 Hf; N to 1 Hf", 0.04], ["C to 1 Hf; O to 1 Hf; N to 1 Hf", 0.25]], "structure_Å": "Hf1 0.00 0.00 3.22; C2 -1.10 -1.93 2.61; H3 -0.44 -2.66 2.08; H4 -1.53 -2.55 3.42; H5 -1.98 -1.66 1.99; C6 5.50 -1.22 3.80; H7 5.76 -0.17 3.57; H8 5.60 -1.35 4.89; H9 6.26 -1.86 3.33; C10 4.12 -1.55 3.33; C11 3.48 -2.83 3.44; H12 3.93 -3.72 3.88; C13 2.19 -2.75 2.93; H14 1.45 -3.54 2.89; C15 1.98 -1.38 2.49; H16 1.18 -1.12 1.77; C17 3.22 -0.68 2.72; H18 3.38 0.39 2.54; C19 -0.54 -2.62 5.75; H20 -0.35 -2.87 6.81; H21 0.08 -3.29 5.14; H22 -1.60 -2.84 5.54; C23 -0.20 -1.19 5.50; C24 1.11 -0.65 5.40; H25 2.03 -1.23 5.35; C26 1.02 0.76 5.33; H27 1.86 1.44 5.25; C28 -0.36 1.12 5.36; H29 -0.77 2.12 5.33; C30 -1.11 -0.09 5.45; H31 -2.20 -0.17 5.49; C32 1.18 2.90 2.83; H33 2.18 3.29 2.61; H34 1.03 2.88 3.92; H35 0.43 3.61 2.42; O36 1.00 1.61 2.25; N37 -1.80 0.93 2.35; H38 -1.85 1.94 2.57; H39 -2.68 0.54 2.70; Hf(s) -1.13 -2.23 -0.10; Hf(s) 2.03 -1.46 -0.14; Hf(s) 1.20 1.66 -0.03; Hf(s) -1.92 0.90 0.00"}, "doubts": ["Some of these results are doubtful; see the notes after them."], "notes_on_the_results": {"doubts": ["In DFT 1 of its 4 starts didn't stay whole, and the lowest of those became Hf(CH3O)(MeCp)(CH3)(NH2)* + (MeCp)*, so this minimum may be a high and short-lived one, whose energy is no guide to how strongly the face binds it."]}, "run_times": ["a search for a fragment's poses with the learned potential PET-MAD (159 atoms): 2,444 s on 16 vCPUs (AMD EPYC).", "relaxations with a learned potential, and not DFT (159 atoms): 65 s on one shared H100.", "rev-vdW-DF2 relaxation of a slab, 5 runs (120 to 159 atoms): 125 to 1,766 s each on 16 vCPUs (AMD EPYC, Intel Xeon).", "a run of the DFT code that needed more memory, 2 runs (120 to 159 atoms): 345 to 506 s each on 16 vCPUs (AMD EPYC, Intel Xeon).", "rev-vdW-DF2 single point on a slab, with a search for lower electronic states, 2 runs (120 to 159 atoms): 984 to 1,102 s each on 32 vCPUs (AMD EPYC, Intel Xeon).", "r²SCAN+rVV10 single point on a slab, with a search for lower electronic states, 2 runs (120 to 159 atoms): 994 to 1,593 s each on 16 vCPUs (Intel Xeon).", "optB88-vdW single point on a slab, with a search for lower electronic states, 2 runs (120 to 159 atoms): 265 to 323 s each on 16 vCPUs (Intel Xeon).", "RPBE single point on a slab, with a search for lower electronic states, 2 runs (120 to 159 atoms): 226 to 358 s each on 16 vCPUs (Intel Xeon).", "rev-vdW-DF2 single point on a slab, with a search for lower electronic states (120 atoms): 122 s on 16 vCPUs (AMD EPYC).", "rev-vdW-DF2 force constants of an adsorbate by finite differences in the DFT code, 7 runs (159 atoms): 1,710 to 3,418 s each on 16 vCPUs (AMD EPYC, Intel Xeon)."]}